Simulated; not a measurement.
{"film": "amorphous TeO₂", "guest": "Cd", "method": "Plane-wave PAW DFT in our DFT code, at Γ, in fixed periodic cells with one added atom of the guest. Many starts were proposed by a learned potential, and r²SCAN found every structure here, with a cutoff of 330 eV, coarse grids and a held total spin. Energies are single points at those structures, with a free spin and the program's search for lower electronic states, in r²SCAN, r²SCAN+rVV10 and PBEsol at 570 eV, and in HSE06 and DD-PBE0 at 510 eV. (The cutoffs are smooth, and the program's warnings quote their upper ends, 10% higher.) Another method may prefer another site, spin or path than r²SCAN's. DD-PBE0 is PBE0 with 1/ε∞ of exact exchange, here 0.22. A full shell with a wide gap was tested for a magnetic state only in r²SCAN. There is no spin–orbit coupling, and no thermal or zero-point term. A cell's highest filled and lowest empty Kohn–Sham levels are given where they lie at the guest, shifted for its images, which can put them outside the gap.", "cells": "The film is modelled by 6 periodic cells, with no surface, which were chosen from 8 for a low energy and a wide gap. First the learned potential PET-MAD-S 1.6 quenched them from the melt at a median rate of about 50 K/ps, with springs to keep hot anions from pairing. r²SCAN, in an earlier build of our DFT code, then aged each by keeping whichever of over 100 local disturbances lowered it, and r²SCAN+rVV10 relaxed it to zero stress. This record uses 2 of them.", "check_against_measurements": "We found no measured energy of solution or charge level to check these against. Ten ions' bonds in silica, two silicate glasses and As₂Se₃ were a mean of 3.7% from those in X-ray absorption, and mostly too long, which missed our mark of 3%. The measured ions have compensating charges nearby, which these lack, and six are in a glass of another composition.", "known_errors": "Cells scatter by a median 0.14 eV, and in 10 trials another seed's first search moved the stablest energy by a mean of 0.15 eV (each about 6% of a typical one), and at worst by 0.65 eV. In cells four times as large, 9 energies at charge +1 moved by a mean of 0.02 eV (about 1%), 16 at +2 by 0.10 eV (2%), and 10 at higher charges by 0.25 eV (5%), and at worst by 0.53 eV. About a tenth of charged sites have a potential that is centred away from the guest, and can be further off. VASP's r²SCAN, at the same structures, differed from 21 energies of solution by a mean of 0.04 eV (1.5%). A search twice as hard found a site over 0.1 eV lower for 16 of 81 charges, and ended that much higher for 3. Real films have rarer and deeper sites, and other defects, than a few small cells do, and their density may differ.", "film_alone": {"atoms_in_a_cell": {"O": 68, "Te": 34}, "density_g_per_cm3": 5.61, "r²SCAN_permittivity_at_Γ_as_a_median_of_three_cells": {"static": 24.56, "optical": 4.49}, "gap_at_Γ_eV": {"r²SCAN": 3.12, "r²SCAN+rVV10": 3.09, "PBEsol": 2.74, "HSE06": 3.91, "DD-PBE0": 4.42}}, "definitions": "An energy of solution is that of moving one atom from its own crystal (hcp Cd, relaxed in each semilocal method on a dense mesh), or from the vacuum, to the lowest site found in a cell. Any electrons go to or from the middle of that method's gap. A real contact sets another Fermi level, and each eV higher adds the charge × 1 eV, so a negative energy needn't mean that the metal dissolves. A charge is the whole cell's, and needn't be the guest's oxidation state. Its images are corrected by Kumagai and Oba's scheme. Charges from 0 to +2 were tried. A learned potential relaxed over 100 starts in a cell, in its voids and its bonds, and at each charge r²SCAN relaxed the lowest few and some others. In cell 1 r²SCAN also started from low sites found there for Ru, Mn and Pt. In cell 2 r²SCAN also started from low sites found there for Hf, Ca and Sn. The guest replaces no atom, so a slow reaction with the film could end lower. A charge has values only if r²SCAN leaves no loose electron, hole or spin in the film in at least half of the cells, though the film's own bonds may take up or give a pair of electrons. A level under 0 or over the gap lies in a band. Two of the film's atoms count as bonded up to 0.33 Å over their covalent radii's sum, unless both are Si, Ge, B or P and they share two or more N, O or C neighbours. A bond is listed as broken or made only if their distance also changes by over 0.5 Å, and a metal's contacts with metals, Si or Ge aren't listed.", "stablest_charge_at_mid-gap": {"r²SCAN": "+2", "r²SCAN+rVV10": "+2", "PBEsol": "+2", "HSE06": "+2", "DD-PBE0": "+2"}, "its_mean_energy_of_solution_eV": {"from_its_crystal": {"r²SCAN": -0.69, "r²SCAN+rVV10": -0.87, "PBEsol": -0.8}, "from_the_free_atom": {"r²SCAN": -1.76, "r²SCAN+rVV10": -2.2, "PBEsol": -1.99, "HSE06": -1.58, "DD-PBE0": -1.55}}, "mean_charge_levels_over_the_valence_edge_eV": {"r²SCAN": {"+2/0": 1.89}, "r²SCAN+rVV10": {"+2/0": 1.87}, "PBEsol": {"+2/0": 1.81}, "HSE06": {"+2/0": 2.45}, "DD-PBE0": {"+2/0": 2.69}}, "methods_agree_on": {"the_stablest_charge": true, "the_sign_from_its_crystal": true, "the_sign_from_the_free_atom": true}, "by_charge": {"0": {"mean_from_its_crystal_eV": {"r²SCAN+rVV10": -0.21}, "mean_from_the_free_atom_eV": {"r²SCAN+rVV10": -1.54, "PBEsol": -1.11, "HSE06": -0.59, "DD-PBE0": -0.59}, "r²SCAN_lowest_sites": {"cell 1": {"film's_bonds_changed": {"broken": {"Te–O": 2}}, "neighbours_Å": "O 2.22, O 2.27, O 2.35, O 2.38, O 2.44, O 2.52, Te 2.81", "guest's_Bader_charge_e": 1.28, "cell's_moment_μB": 0, "atoms_within_3.6_Å_of_the_guest_xyz": "O -1.47 1.54 -0.64; O -1.09 -1.25 -1.56; O 0.55 -2.24 0.45; O 1.48 0.69 1.73; O -1.55 -0.85 1.69; O 1.37 2.05 -0.53; Te 2.38 -0.97 -1.14; Te -1.88 2.33 1.01; O 0.49 0.25 -3.27; O 1.44 -2.13 -2.38; Te 0.44 0.35 3.49; Te -0.15 -2.92 2.00; O 0.81 -1.51 3.11"}, "cell 2": {"from_its_crystal_eV": -0.14, "film's_bonds_changed": {"broken": {"Te–O": 5}, "made": {"Te–O": 4}}, "neighbours_Å": "O 2.23, O 2.29, O 2.35, O 2.41, O 2.61, Te 2.83", "guest's_Bader_charge_e": 1.22, "cell's_moment_μB": 0, "highest_filled_level": {"over_the_film's_valence_edge_eV": 0.96, "share_on_the_guest": 0.1}, "atoms_within_3.6_Å_of_the_guest_xyz": "O -0.92 1.84 0.87; O 1.42 -0.21 1.79; O 1.95 0.20 -1.30; O 0.63 -2.04 -1.10; O -1.87 -0.87 1.60; Te -2.05 -0.40 -1.91; O 1.92 2.21 0.50; O -3.34 -0.06 -0.44; Te 1.51 1.99 2.29; O -2.28 -2.38 -0.81; Te -2.73 1.86 1.25; Te 1.06 -3.38 0.23; Te 2.01 -1.38 -2.62"}}}, "+2": {"mean_from_its_crystal_eV": {"r²SCAN": -0.69, "r²SCAN+rVV10": -0.87, "PBEsol": -0.8}, "mean_from_the_free_atom_eV": {"r²SCAN": -1.76, "r²SCAN+rVV10": -2.2, "PBEsol": -1.99, "HSE06": -1.58, "DD-PBE0": -1.55}, "r²SCAN_lowest_sites": {"cell 1": {"from_its_crystal_eV": -0.5, "charge_correction_in_that_eV": 0.24, "film's_bonds_changed": "none", "neighbours_Å": "O 2.23, O 2.28, O 2.31, O 2.33, O 2.40, O 2.43, Te 3.01", "guest's_Bader_charge_e": 1.35, "cell's_moment_μB": 0, "atoms_within_3.6_Å_of_the_guest_xyz": "O -1.40 1.57 -0.75; O -0.91 -1.29 -1.64; O -1.48 -0.87 1.54; O 0.80 -2.15 0.37; O 1.62 0.61 1.66; O 1.43 1.86 -0.64; Te 2.47 -1.15 -1.29; Te -1.82 2.41 0.88; O 0.71 0.17 -3.28; Te 0.57 0.20 3.49; Te 0.09 -3.04 1.81; Te 2.51 2.25 1.15"}, "cell 2": {"from_its_crystal_eV": -0.89, "charge_correction_in_that_eV": 0.22, "film's_bonds_changed": {"broken": {"Te–O": 6}, "made": {"Te–O": 5}}, "neighbours_Å": "O 2.20, O 2.27, O 2.33, O 2.36, O 2.37, O 2.38", "guest's_Bader_charge_e": 1.38, "cell's_moment_μB": 0, "atoms_within_3.6_Å_of_the_guest_xyz": "O -1.62 1.16 0.93; O -0.23 -1.93 1.17; O -0.90 1.29 -1.71; O 0.17 -1.45 -1.85; O 2.14 -1.01 -0.15; O 1.75 1.61 0.08; O 1.14 -0.54 2.86; Te 1.56 -2.21 2.10; Te 2.02 -1.81 -2.09; Te 3.36 0.70 -0.10; Te 0.28 2.66 -2.23; Te -2.56 2.44 -0.09"}}}}, "charges_with_no_value": {"+1": "In r²SCAN much of the spin lies in the film, away from the guest, in most or all of the cells."}, "doubts": ["Some of these results are doubtful; see the notes after them."], "notes_on_the_results": {"doubts": ["At charge +2, the cells' sites rank quite differently in PBEsol than in r²SCAN, so the mean there is probably too high, and its levels unsure."]}, "run_times": ["the guest's starting places, by geometry alone, 2 runs: 6 to 8 s each on 4 vCPUs (AMD EPYC 9755).", "relaxations with a learned potential, and not DFT, 12 runs (103 atoms): 3 to 16 s each on one shared H100.", "relaxations at each charge, in r²SCAN at the searches' cutoff, in our DFT code, 2 runs (103 atoms): 49 to 68 s each on one H100.", "relaxations at each charge, in r²SCAN at the searches' cutoff, in our DFT code, 6 runs (103 atoms): 381 to 898 s each on 4 vCPUs (AMD EPYC 9755).", "relaxations of the film with the guest taken out, in r²SCAN at the searches' cutoff, in our DFT code, 5 runs (102 atoms): 320 to 1,149 s each on 4 vCPUs (AMD EPYC 9755).", "single points in r²SCAN, with the search for lower states, in our DFT code, 4 runs (102 atoms): 82 to 282 s each on 8 vCPUs (AMD EPYC 9755).", "single points in r²SCAN, then r²SCAN+rVV10, then PBEsol, with the search for lower states, in our DFT code, 8 runs (102 to 103 atoms): 82 to 479 s each on 8 vCPUs (AMD EPYC, AMD EPYC 9755).", "single points in HSE06, then DD-PBE0, with the search for lower states, in our DFT code, 2 runs (102 atoms): 13 to 18 s each on one H200.", "single points in HSE06, then DD-PBE0, with the search for lower states, in our DFT code, 6 runs (103 atoms): 15 to 37 s each on one H100.", "the free atom in r²SCAN, in our DFT code (1 atoms): 21 s on 8 vCPUs (AMD EPYC).", "the free atom in r²SCAN+rVV10, in our DFT code (1 atoms): 33 s on 8 vCPUs (AMD EPYC).", "the free atom in PBEsol, in our DFT code (1 atoms): 8 s on 8 vCPUs (AMD EPYC).", "the free atom in HSE06, in our DFT code (1 atoms): 29 s on 8 vCPUs (AMD EPYC).", "the free atom in DD-PBE0, in our DFT code (1 atoms): 40 s on 8 vCPUs (AMD EPYC 9755).", "the guest's own crystal, relaxed in r²SCAN, in our DFT code (2 atoms): 21 s on 8 vCPUs (AMD EPYC).", "the guest's own crystal, relaxed in r²SCAN+rVV10, in our DFT code (2 atoms): 26 s on 8 vCPUs (AMD EPYC).", "the guest's own crystal, relaxed in PBEsol, in our DFT code (2 atoms): 16 s on 8 vCPUs (AMD EPYC)."]}